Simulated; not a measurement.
{"formula": "BaSrNI", "space_group": "R-3m", "property": "spin–orbit splittings at the band edges", "method": {"name": "r²SCAN with spin–orbit coupling", "program": "dft", "known_error": "In our tests on 11 semiconductors with no atom heavier than tellurium, r²SCAN's split-off energies were typically 5% under the measured ones (in Carrier and Wei, arXiv:cond-mat/0403409), while its gaps are usually too narrow, and its spin splittings have had only one test against measurement (Sakano et al., arXiv:1205.3005)."}, "notes": ["The bands, and so the gap, were made self-consistent with spin–orbit coupling, with no atom moved.", "The crystal has an inversion, which with time reversal keeps every level twofold, so no band's spins are split.", "Coordinates of k are in the reciprocal axes of the conventional cell.", "The remaining notes are on the crystal's structure and ground state.", "The gap in r²SCAN+rVV10 is typically 20 to 30% too narrow, by our tests."], "values": {"r²SCAN_gap_without_the_coupling_eV": 1.74, "r²SCAN_gap_with_the_coupling_eV": 1.74, "valence_top_at": "zone-boundary point k = (0, 0.5, 1)", "conduction_bottom_at": "zone-boundary point k = (0, 0.5, 1)", "valence_spin_splitting_meV": 0, "valence_spin_splitting_coefficient_α_eV_Å": 0, "conduction_spin_splitting_meV": 0, "conduction_spin_splitting_coefficient_α_eV_Å": 0}, "structure": {"cell": {"a": 4.078, "c": 48.019}, "sites": [["Ba", "6c", 0, 0, 0.1097], ["Sr", "6c", 0, 0, 0.3856], ["N", "6c", 0, 0, 0.2543], ["I", "3a", 0, 0, 0], ["I", "3b", 0, 0, 0.5]], "relaxed_in": "r²SCAN+rVV10", "starting_structure": "a calculated one, made by putting other elements into a structure from the Materials Project or the Crystallography Open Database and relaxing it with the learned potential PET-OMat"}, "ground_state": {"method": "r²SCAN+rVV10", "program": "dft", "energy_above_hull_meV_per_atom": 7, "magnetic_order": "none"}, "notes_on_the_results": {"notes": ["Without the coupling, neither edge is a threefold level that lies clear of the other bands, so no split-off energy is given."]}, "run_times": {"this_property": ["r²SCAN single point, 2 runs (8 atoms): 10 s (49 k-points) and 17 s (196 k-points) on 4 vCPUs (Intel Xeon).", "r²SCAN single point with band energies, 2 runs (8 atoms, 49 k-points): 13 s (bands at 13 k-points) and 18 s (bands at 41 k-points) on 4 vCPUs (Intel Xeon).", "r²SCAN+SOC single point with band energies (8 atoms, 49 k-points, with a search for the band edges over many further k-points): 6 s on 16 vCPUs (AMD EPYC).", "Together these used 5.5 vCPU-minutes."]}}